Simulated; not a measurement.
{"material": "amorphous Sn₄₉In₃₄Mg₁₇ oxide", "family": "amorphous oxide semiconductors", "design": {"base": "Sn", "second": "In", "second_percent": 34, "third": "Mg", "third_percent": 17, "fourth": null, "fourth_percent": 0}, "nominal_atomic_percent": {"In": 12.78, "Mg": 6.39, "O": 62.41, "Sn": 18.42}, "method": "One cell of this glass, which learned potentials quenched from the melt and DFT then relaxed. One cell's values scatter about the glass's. Springs kept the hot anions from pairing. So fast a quench leaves more disorder than a real glass has, and the composition may really crystallise or unmix. VASP then calculated the cells in r²SCAN+rVV10 at one k-point, without spin. A cell counts as relaxed if no force is over 0.15 eV/Å. A learned potential proposes how the ions follow a strain or a field, and directions in which it slides are pinned. That can leave one cell's modulus a fifth too high. The moduli are Voigt's averages, an upper bound. Neighbours are counted within 1.32 times the cation's usual distance to its three nearest anions, and their means are over the cations. The mean bond length averages each kind of bond's median. The formation energy is from the elements' crystals and molecules, whose runs had their own cutoff and k-meshes, with no correction. The electrons' responses are plain r²SCAN's. The spectrum is of independent electrons on a finer mesh, with the empty bands raised by HSE06's shift. Tauc's line is fitted where α is 30,000 to 200,000 per cm, and no gap is given where it ends well below the cells' lowest transitions. The index is at 633 nm, from ε∞ in a finite field, with that spectrum's dispersion.", "check_against_measurements": {"summary": "Against measurements on dense films and bulk glasses of oxides and oxynitrides, this method's mean error, and its root-mean-square error in a change, were: density 1% low and 5% (45 cases); Young's modulus 18% low and 21% (29 cases); index 1% high and 3% (34 cases); dielectric constant κ 3% low and 37% (76 cases); Tauc gap 13% low and 23% (31 cases, and 1 with no value). Over amorphous materials of all sorts, they were 1% high and 2% for 50 bond lengths, and 1% high and 13% for 53 coordination numbers. No formation energy or thermal conductivity was compared.", "properties": {"density": {"bar": "met", "least_change_taken_as_resolved": "12%"}, "Young's modulus": {"bar": "missed, with an error in a change of 21% (23% among films), against a bar of 11% and 64% for predicting no change", "least_change_taken_as_resolved": "26%"}, "refractive index": {"bar": "missed, with an error in a change of 4.1% among films, against a bar of 3.5% and 19% for predicting no change", "least_change_taken_as_resolved": "7%"}, "dielectric constant κ": {"bar": "missed, with an error in a change of 37% (45% among films), against a bar of 15% and 90% for predicting no change", "least_change_taken_as_resolved": "57%"}, "mean bond length": {"bar": "missed, with an error in a change of 2.7% among films, against a bar of 2% and 22% for predicting no change", "least_change_taken_as_resolved": "4%"}, "mean coordination number": {"bar": "missed, with an error in a change of 13% (15% among films), against a bar of 10% and 69% for predicting no change", "least_change_taken_as_resolved": "17%"}}}, "atoms_in_the_cell": {"In": 12, "Mg": 6, "O": 60, "Sn": 18}, "density_g_per_cm3": 6.355, "youngs_modulus_gpa": 118.626, "mean_coordination": 5.806, "mean_bond_length_angstrom": 2.105, "formation_energy_ev_per_atom": -1.932, "bulk_modulus_gpa": 118.923, "shear_modulus_gpa": 44.471, "failures": [], "structure_from_the_learned_potential": {"cubic_cell_side_angstrom": 10.656, "positions_angstrom": {"In": [[4.335, 10.048, 0.578], [1.143, 5.455, 10.213], [7.892, 7.23, 5.458], [9.756, 7.679, 2.366], [0.893, 8.521, 10.049], [1.361, 0.676, 7.863], [3.046, 2.316, 10.264], [6.566, 7.884, 0.115], [5.22, 4.645, 0.705], [0.137, 4.546, 4.166], [8.247, 5.124, 10.125], [6.597, 1.715, 0.04]], "Mg": [[4.466, 9.488, 4.993], [5.079, 2.533, 8.055], [0.34, 9.179, 5.39], [5.475, 3.912, 4.978], [8.863, 7.98, 8.318], [3.068, 6.55, 5.389]], "O": [[1.645, 5.844, 3.413], [1.734, 10.527, 5.966], [1.071, 1.727, 9.762], [5.746, 0.644, 1.655], [7.42, 6.212, 7.309], [9.757, 7.788, 6.4], [8.599, 8.442, 3.932], [10.066, 4.279, 0.077], [3.868, 4.502, 8.151], [7.049, 10.067, 10.154], [7.299, 3.797, 0.906], [8.355, 0.437, 2.577], [1.81, 7.8, 6.517], [8.703, 1.578, 10.51], [2.405, 7.043, 9.406], [1.74, 3.219, 3.651], [5.959, 5.852, 9.826], [6.049, 3.917, 6.895], [3.788, 6.212, 1.778], [0.56, 0.906, 3.587], [6.478, 5.869, 2.123], [6.116, 8.031, 4.554], [4.782, 0.633, 9.634], [9.415, 10.564, 5.438], [1.794, 5.212, 6.019], [7.541, 9.375, 7.403], [2.187, 9.719, 8.916], [4.284, 5.295, 4.257], [6.616, 1.234, 7.815], [3.263, 0.234, 3.61], [8.391, 2.303, 5.787], [0.122, 9.923, 1.01], [6.574, 2.904, 3.665], [2.655, 9.005, 1.236], [0.836, 8.708, 3.375], [9.826, 5.041, 5.99], [3.524, 7.935, 3.973], [8.461, 3.762, 8.503], [3.127, 2.031, 8.027], [0.697, 7.065, 1.027], [0.794, 4.248, 8.452], [4.109, 2.363, 4.979], [2.893, 0.937, 1.123], [4.93, 8.554, 9.486], [9.401, 3.191, 3.345], [8.223, 8.765, 1.401], [8.27, 7.127, 10.023], [7.314, 5.145, 4.809], [4.438, 3.227, 2.147], [5.131, 3.067, 10.008], [4.394, 6.949, 6.883], [4.412, 9.654, 6.984], [9.815, 9.423, 9.266], [1.135, 2.483, 6.211], [5.951, 0.004, 4.296], [10.491, 6.743, 8.86], [9.918, 1.27, 7.979], [9.362, 5.712, 2.94], [2.517, 4.199, 0.601], [5.579, 8.555, 1.894]], "Sn": [[1.596, 10.531, 2.217], [2.201, 7.491, 2.429], [5.156, 6.888, 3.229], [2.949, 4.421, 2.673], [0.414, 6.348, 7.035], [5.063, 1.571, 3.303], [5.841, 10.07, 8.368], [8.352, 0.598, 6.989], [7.116, 9.547, 3.066], [2.286, 3.714, 7.266], [5.482, 5.659, 7.882], [3.252, 8.257, 8.006], [9.263, 1.362, 4.06], [7.781, 4.374, 2.872], [2.178, 1.51, 4.822], [8.977, 10.281, 0.201], [8.074, 4.194, 6.55], [10.066, 2.747, 9.394]]}}, "structure_relaxed_by_dft": {"cubic_cell_side_angstrom": 10.648, "positions_angstrom": {"In": [[4.33, 10.041, 0.581], [1.151, 5.449, 10.207], [7.867, 7.242, 5.466], [9.742, 7.667, 2.364], [0.89, 8.516, 10.043], [1.363, 0.67, 7.863], [3.05, 2.313, 10.257], [6.547, 7.863, 0.124], [5.217, 4.643, 0.699], [0.148, 4.533, 4.177], [8.254, 5.128, 10.119], [6.601, 1.726, 0.046]], "Mg": [[4.457, 9.487, 4.985], [5.072, 2.525, 8.038], [0.347, 9.164, 5.392], [5.474, 3.916, 4.979], [8.852, 7.964, 8.313], [3.064, 6.546, 5.383]], "O": [[1.642, 5.838, 3.41], [1.734, 10.52, 5.962], [1.079, 1.731, 9.759], [5.744, 0.649, 1.65], [7.412, 6.212, 7.316], [9.745, 7.777, 6.394], [8.586, 8.434, 3.93], [10.069, 4.274, 0.084], [3.862, 4.497, 8.143], [7.035, 10.055, 10.143], [7.297, 3.792, 0.911], [8.345, 0.444, 2.575], [1.804, 7.788, 6.516], [8.703, 1.577, 10.496], [2.401, 7.032, 9.389], [1.744, 3.207, 3.633], [5.954, 5.848, 9.816], [6.047, 3.91, 6.896], [3.789, 6.211, 1.772], [0.556, 0.91, 3.583], [6.483, 5.879, 2.117], [6.1, 8.036, 4.557], [4.756, 0.63, 9.621], [9.402, 10.546, 5.432], [1.791, 5.207, 6.005], [7.528, 9.357, 7.387], [2.184, 9.709, 8.911], [4.281, 5.291, 4.252], [6.617, 1.231, 7.821], [3.267, 0.232, 3.61], [8.378, 2.295, 5.789], [0.125, 9.934, 0.993], [6.576, 2.903, 3.67], [2.65, 8.998, 1.234], [0.835, 8.71, 3.369], [9.821, 5.027, 5.994], [3.517, 7.928, 3.97], [8.466, 3.767, 8.498], [3.123, 2.024, 8.004], [0.694, 7.059, 1.028], [0.804, 4.241, 8.441], [4.101, 2.372, 4.984], [2.888, 0.943, 1.132], [4.923, 8.531, 9.47], [9.402, 3.188, 3.347], [8.216, 8.764, 1.4], [8.264, 7.13, 10.03], [7.307, 5.148, 4.808], [4.445, 3.226, 2.145], [5.133, 3.065, 9.992], [4.388, 6.938, 6.872], [4.416, 9.642, 6.975], [9.806, 9.421, 9.244], [1.113, 2.493, 6.186], [5.954, 0.012, 4.299], [10.467, 6.726, 8.861], [9.916, 1.271, 7.972], [9.363, 5.703, 2.938], [2.526, 4.196, 0.603], [5.568, 8.557, 1.896]], "Sn": [[1.591, 10.524, 2.215], [2.197, 7.485, 2.429], [5.156, 6.888, 3.228], [2.95, 4.419, 2.669], [0.409, 6.337, 7.036], [5.064, 1.574, 3.304], [5.833, 10.059, 8.365], [8.35, 0.589, 6.99], [7.112, 9.546, 3.063], [2.286, 3.708, 7.243], [5.476, 5.654, 7.877], [3.252, 8.252, 8.0], [9.254, 1.362, 4.062], [7.782, 4.374, 2.872], [2.176, 1.508, 4.819], [8.966, 10.27, 0.193], [8.07, 4.188, 6.545], [10.065, 2.746, 9.391]]}}, "run_times": ["melt and quench on the learned potential PET-MAD-S 1.6 (with VASP's single points, to correct its pressure), 6 runs (96 to 103 atoms): 2,097 to 4,254 s each on 16 vCPUs (AMD EPYC, Intel Xeon).", "r²SCAN+rVV10 relaxation in VASP, 6 runs (96 to 103 atoms): 372 to 1,281 s each on 16 vCPUs (AMD EPYC, Intel Xeon).", "r²SCAN response to a field in VASP, 4 runs (96 to 103 atoms): 2,299 to 3,282 s each on 16 vCPUs (AMD EPYC).", "r²SCAN+rVV10 force constants in VASP, 4 runs (96 to 103 atoms): 592 to 1,203 s each on 16 vCPUs (AMD EPYC, Intel Xeon).", "r²SCAN+rVV10 elastic constants in VASP, 6 runs (96 to 103 atoms): 1,172 to 1,819 s each on 16 vCPUs (AMD EPYC, Intel Xeon).", "HSE06 levels in VASP, 4 runs (96 to 103 atoms): 246 to 371 s each on 16 vCPUs (AMD EPYC, Intel Xeon).", "r²SCAN optical spectrum in VASP, 4 runs (96 to 103 atoms): 930 to 1,831 s each on 16 vCPUs (AMD EPYC, Intel Xeon)."]}